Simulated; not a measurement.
{"film": "amorphous In–Ga oxide (In:Ga = 1:5)", "defect": "an oxygen vacancy", "method": "Plane-wave PAW DFT in VASP 6.6.1, with the potentials In_d, Ga_d_GW, Zn, O and H, at 450 eV, in a periodic amorphous cell of about 72 metal atoms, made self-consistent at the one k-point (¼, ¼, ¼). Each run begins with a rough one in PBEsol, which in a charged cell gives a BRMIX warning, as it starts from neutral atoms. Every run is a single point at a structure that r²SCAN relaxed in our DFT code, in a cell that a learned potential had quenched. A defect's structure is a minimum from a search about one site. It needn't be the lowest there, nor its charge the stable one. The cell has one defect for about 100 O, and a uniform background cancels any charge. Its O are matched to the perfect film's by the least movement, which also names any vacant site, and a distance from the defect is from the nearest of that site and its H. The O K edge is the absorption of X-rays by one O's 1s electron, in the dipole approximation, as the mean of three polarisations. The cell is made self-consistent, without spin, with a whole 1s electron or half of one taken from that O and from the cell, in the meta-GGA r²SCAN or LAK. With that density held, the empty levels are found at four special k-points. A line's energy is its level, plus the cost in total energy of the whole hole in the same functional, plus one constant for each method, which puts crystalline ZnO's highest peak at 537.6 eV, the median of seven published spectra, which span 1.1 eV. Lines are Gaussians, 1 eV wide at half height, and there are no vibrations or excitations of a second electron. Everything is for 528 to 548 eV. The edge is where the cross-section first reaches 0.25 Mb, the mean energy is weighted by it, and a peak is a maximum that stands out by 3% of the highest. An initial-state shift is the depth of r²SCAN's 1s level with no hole, less the mean in the perfect cell. For that, the levels of the half of the atoms that lie furthest from the defect are aligned with the perfect cell's. The O is the hydroxyl's, or at a vacancy the one within 4 Å whose level the vacancy changes most, up or down. It's compared with the O at the same site of the perfect film. A film's spectrum would be the mean over all its O. In, Ga and Zn count as bonded to O within 2.65, 2.35 and 2.5 Å, and to H within 2.45, 2.2 and 2.25, and H to O within 1.3.", "film's_making": "The film is modelled by 8 cubic, periodic and stoichiometric cells of 180 atoms, with no surface and no hydrogen of their own. A learned potential cooled each from a melt, at 10 K/ps from 1,900 to 700 K, at no pressure. r²SCAN relaxed the cells to zero pressure, though a cube keeps a shear stress of about 1 GPa, and aged them: it put a vacancy (neutral, and +2) or a proton at each O, or a hydride beside each metal atom, relaxed, undid that and relaxed again, and kept any form that was over 0.04 eV lower with no O–O or metal–metal bond. A wider search can still find lower ones. A sputtered or ALD film isn't made so, and its structure may differ.", "known_errors": "At three sites in r²SCAN with a whole hole, a 3×3×3 mesh in place of the four k-points changed the cross-section by 1% on average, and moved the edge and peaks by at most 0.1 eV, though a faint peak can come or go. No larger cell was tried, and no second code has repeated a spectrum.", "lab_check": "Six measured peaks of crystalline β-Ga₂O₃, In₂O₃ and Mg(OH)₂ were compared with our nearest ones. On the scale that we had fixed beforehand, from the highest peaks of ZnO and MgO, r²SCAN's with a whole hole were 1.0 eV off on average, or 30% of the peaks' spacing, which misses our bar of 15%. That matched different peaks of MgO, so after seeing the spectra we set the scale here on ZnO alone. On it the miss is 0.5 eV (15%) with a whole hole in either functional, which is no fresh test. Half a hole does as well on the oxides, but gives no separate first peak in the hydroxide. The heights weren't checked, and we found no measured spectrum of a film like these or of a defect.", "series": "O K edges: oxygen vacancies in amorphous In–Ga oxide (In:Ga = 1:5)", "cell": {"name": "cell 8, site 131", "atoms_with_no_defect": "In12 Ga60 O108", "side_Å": 12.98, "film's_density_g/cm³": 5.5}, "charge": "0", "metals_about_the_vacant_site_in_the_perfect_film": "Ga3", "atoms_within_4_Å_of_the_defect_or_described_below,_by_their_numbers_in_this_cell,_xyz_in_Å": "the vacant site: 0.00 0.00 0.00; Ga 48: 0.70 1.27 0.14; Ga 55: 0.03 -0.56 -1.40; O 98: -2.23 -0.45 0.79; O 170: 1.10 1.29 1.98; O 117: 0.84 -2.33 -1.14; O 100: -1.62 -1.35 -1.95; O 96: -0.40 2.86 0.28; O 145: 1.95 2.02 -0.94; O 73: 2.07 -1.98 1.34; O 142: 0.91 -0.30 -3.08; Ga 68: -3.06 -1.16 -0.80; O 85: -1.91 1.97 -2.05; Ga 12: 2.60 -2.52 -0.51; Ga 37: -2.98 0.70 2.04; In 10: -2.22 -2.33 1.85; O 87: -0.60 -3.58 0.91; Ga 50: -0.36 -3.69 -0.93; Ga 42: 0.82 -3.14 2.06; Ga 40: -1.08 3.47 -1.34; O 165: 3.41 -1.17 -1.55", "about_this_form": ["The film doesn't go back once this defect is undone, so its changes include a lasting rearrangement."], "O": "atom 145", "is": "the most changed O within 4 Å", "neighbours_(and_how_many_O_each_metal_has)": "Ga at 1.77 Å (4 O), Ga at 1.82 Å (3 O)", "from_the_defect_Å": 2.96, "in_the_perfect_film": "Ga at 1.81 Å (4 O), Ga at 1.82 Å (4 O)", "moved_from_there_Å": 0.82, "initial-state_shift_in_r²SCAN_eV": -1.29, "of_which_the_change_from_the_perfect_film_eV": -1.1, "absorption_in_the_perfect_film": {"cross-section_in_Mb_at_every_0.5_eV_from_528_eV": {"r²SCAN, whole hole": "0.00 0.00 0.00 0.00 0.00 0.00 0.04 0.14 0.31 0.54 0.74 0.90 1.03 0.93 0.68 0.59 0.69 0.76 0.71 0.65 0.64 0.64 0.61 0.57 0.53 0.49 0.52 0.53 0.51 0.49 0.47 0.46 0.48 0.51 0.50 0.47 0.42 0.37 0.36 0.39 0.41", "r²SCAN, half a hole": "0.00 0.00 0.00 0.00 0.00 0.01 0.03 0.10 0.24 0.46 0.61 0.79 1.03 1.02 0.79 0.72 0.84 0.86 0.78 0.74 0.74 0.75 0.73 0.71 0.66 0.66 0.68 0.65 0.60 0.58 0.57 0.58 0.61 0.60 0.58 0.54 0.47 0.43 0.45 0.48 0.49", "LAK, whole hole": "0.00 0.00 0.00 0.00 0.00 0.01 0.08 0.23 0.37 0.53 0.70 0.85 0.96 0.88 0.70 0.64 0.71 0.73 0.62 0.57 0.60 0.60 0.55 0.54 0.52 0.49 0.51 0.53 0.51 0.48 0.47 0.46 0.48 0.50 0.49 0.45 0.39 0.35 0.35 0.38 0.40"}, "peaks_in_eV_(and_Mb)": {"r²SCAN, whole hole": "534.1 (1.03), 536.5 (0.76), 541.3 (0.54), 544.6 (0.51)", "r²SCAN, half a hole": "534.2 (1.07), 536.3 (0.87), 541.0 (0.68), 544.2 (0.61)", "LAK, whole hole": "534.1 (0.96), 536.3 (0.74), 538.2 (0.61), 541.4 (0.53), 544.6 (0.50)"}, "edge_eV": {"r²SCAN, whole hole": 531.84, "r²SCAN, half a hole": 532.02, "LAK, whole hole": 531.57}, "mean_energy_eV": {"r²SCAN, whole hole": 538.93, "r²SCAN, half a hole": 539.28, "LAK, whole hole": 538.85}}, "absorption_with_the_defect": {"cross-section_in_Mb_at_every_0.5_eV_from_528_eV": {"r²SCAN, whole hole": "0.00 0.00 0.00 0.00 0.01 0.06 0.19 0.40 0.59 0.68 0.67 0.59 0.57 0.65 0.71 0.65 0.62 0.60 0.58 0.66 0.73 0.67 0.54 0.45 0.46 0.50 0.54 0.57 0.54 0.50 0.44 0.42 0.44 0.45 0.44 0.43 0.45 0.49 0.47 0.43 0.42", "r²SCAN, half a hole": "0.00 0.00 0.00 0.01 0.04 0.08 0.17 0.31 0.50 0.73 0.78 0.65 0.65 0.75 0.78 0.73 0.66 0.59 0.59 0.72 0.85 0.82 0.66 0.56 0.57 0.63 0.69 0.68 0.63 0.57 0.53 0.53 0.51 0.51 0.50 0.51 0.56 0.57 0.54 0.52 0.47", "LAK, whole hole": "0.00 0.00 0.00 0.00 0.02 0.08 0.23 0.44 0.60 0.68 0.67 0.61 0.62 0.71 0.69 0.58 0.56 0.57 0.58 0.64 0.68 0.61 0.49 0.43 0.43 0.47 0.53 0.55 0.52 0.49 0.43 0.40 0.42 0.43 0.43 0.42 0.44 0.48 0.45 0.42 0.41"}, "peaks_in_eV_(and_Mb)": {"r²SCAN, whole hole": "532.7 (0.69), 534.9 (0.71), 538.0 (0.73), 541.4 (0.57), 546.6 (0.49)", "r²SCAN, half a hole": "532.8 (0.80), 534.8 (0.78), 538.1 (0.86), 541.1 (0.70), 546.3 (0.57)", "LAK, whole hole": "532.7 (0.69), 534.7 (0.73), 538.0 (0.68), 541.4 (0.55), 546.5 (0.48)"}, "edge_eV": {"r²SCAN, whole hole": 531.16, "r²SCAN, half a hole": 531.31, "LAK, whole hole": 531.06}, "mean_energy_eV": {"r²SCAN, whole hole": 538.94, "r²SCAN, half a hole": 539.18, "LAK, whole hole": 538.84}}, "change_from_the_perfect_film_eV": {"edge": {"r²SCAN, whole hole": -0.68, "r²SCAN, half a hole": -0.71, "LAK, whole hole": -0.51}, "mean energy": {"r²SCAN, whole hole": 0.02, "r²SCAN, half a hole": -0.1, "LAK, whole hole": -0.01}}, "run_times": ["r²SCAN ground state, with core levels and field gradients, in VASP, 2 runs (179 to 180 atoms): 735 to 759 s each on 16 vCPUs (AMD EPYC, Intel Xeon).", "r²SCAN single point with a core hole, and its absorption at that density, in VASP, 2 runs (179 to 180 atoms): 2,029 to 5,603 s each on 16 vCPUs (AMD EPYC, Intel Xeon).", "r²SCAN single point with half a core hole, and its absorption at that density, in VASP, 2 runs (179 to 180 atoms): 2,369 to 5,316 s each on 16 vCPUs (AMD EPYC).", "LAK single point with a core hole, and its absorption at that density, in VASP, 2 runs (179 to 180 atoms): 2,763 to 2,917 s each on 16 vCPUs (AMD EPYC).", "LAK ground state, with core levels and field gradients, in VASP, 2 runs (179 to 180 atoms): 704 to 1,049 s each on 16 vCPUs (AMD EPYC, Intel Xeon)."]}